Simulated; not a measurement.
{"subject": "A step of wet etching: the Ga–Sb bond of Ga(OH)₂(H₂O)–SbH₂, attacked in water by HF, with 3 further water molecules", "context": "The cluster is a free molecule that stands for one site of GaSb, with no lattice to hold it. A metal starts with at most four neighbours here, fewer than it has in many solids, and so may react far more easily than its film. Its levels include its uptake of water, which is taken to be fast, so they aren't like for like with a nonmetal's. It can take up only the case's own few waters, which it shares with any second metal, so it may still have too few. The etchant is met in dilute HF. Clusters and etchants are crossed systematically, so this needn't be a workable etch, and one step's rate isn't a film's etch rate.", "cluster_smiles": "[OH][Ga:1]([OH])(<-[OH2])[SbH2:2]", "etchant_smiles": "[FH:3]", "numbered_atoms": "1 is the centre, 2 leaves it, and 3 or an atom like it attacks. Protons on N, O, S and halogens are free to move, so the names are of the starting forms.", "total_charge": 0, "method": {"search": "A learned potential (OrbMol-v2), with a correction for the solvent that we fitted to DFT, searched at random for the complexes, intermediates and saddles, with protons passing directly or by way of the other molecules. It kept only paths on which the named etchant breaks the named bond, though a water may bind the centre too, and which leave the cluster's other bonds whole. So an attack by another of the molecules, on another bond or on a capping group may be faster. Most of that search ran on a quicker network that we taught to copy the potential, which then refined the lowest. A second search tried more of the waters on each metal, and other ways of sharing them and their protons, at the minima and saddles of the likelier paths, and a third did so again at those that then seemed to decide the barrier. DFT converged those that seemed clearly lower, and ωB97M-V chose among them. B3LYP-D4 binds each of a metal's ligands about 10 kJ/mol more weakly than ωB97M-V. That, and its liking for H₃O⁺, were then allowed for in choosing those forms, the paths and the side wells. All structures are closed shells, so no path by way of radicals, or of the solid's own electrons and holes, was searched.", "structures_and_vibrations": "B3LYP-D4 in PySCF, in a C-PCM continuum of water with SMD's radii (but at least 2 Å for metals), then converged the lowest candidates, followed each saddle downhill to both its ends by relaxations in short steps, and gave the vibrations, by differences of its forces. Its basis is def2-SVP on H to F, and def2-TZVP on heavier atoms without the main groups' f functions, with diffuse functions on N, chalcogens and halogens. Every structure, vibration and energy here is from DFT or beyond. ", "energies": "Final energies are single points by PySCF, in the def2-TZVPD basis with density fitting, in SMD's continuum of water at 25 °C, with SMD18's radii for Br and I and at least 2 Å for each metal. Elements past Kr have def2's scalar-relativistic core potentials, and there is no other relativity, no spin–orbit coupling and no counterpoise correction. The second continuum is C-PCM, with 1.2 times the van der Waals radii (1.32 Å for H, and at least 2.4 Å for metals) and no surface tensions. The values in a vacuum are on the same structures. There most ions with two or more negative charges don't bind their last electrons, which only the basis holds in. CCSD(T) is a composite estimate of its basis limit in a vacuum, with ωB97M-V's solvation energy added: Hartree–Fock in quadruple zeta, MP2's correlation extrapolated from triple and quadruple zeta (both by PySCF), and Psi4's DLPNO-CCSD(T) less its local MP2 in triple zeta, with its normal cut-offs, but for a tight one on pairs and looser ones on triples. The bases are jun-cc-pV(n+d)Z for H, B to F and Al to Cl, cc-pwCVnZ for the d block, and aug-cc-pwCVnZ less its highest diffuse shell for the heavier p block, with core potentials from Cu on. The d block's outer cores and the heavier p block's d shells are correlated, and other cores are frozen. On 14 small reactions of ours, the local approximation was 0.014 eV (0.6% of their mean size) from canonical CCSD(T) on average, and at most 0.04 eV (3%), and bound every complex a little too weakly.", "charges_and_bond_orders": "Charges, Wiberg's bond orders (both in intrinsic atomic orbitals) and frontier levels are ωB97M-V's in SMD. Atoms are numbered by their lines in that point's own structure, and angles are in degrees.", "free_energies": "A free energy adds to each method's energy the zero-point and thermal terms of a rigid rotor and harmonic oscillator, with Grimme's free-rotor entropy for soft modes, at 1 mol/L. Each state is the lowest arrangement that was found for it, with no symmetry number or entropy of conformers, so values are for one bond. Changes of conformer and of hydrogen bonds, the moves of protons away from an intermediate's centre or within the reactants' and products' complexes, and a metal's uptake of water are all taken to be fast.", "barriers_and_rates": "The barrier is the largest rise in free energy along the path, from the separate reactants, their complex, or any intermediate that is reached before that rise's top. B3LYP-D4, with estimated thermal terms, judges which minima off the path are so reached. But where such a minimum seemed deep enough to raise the barrier, and its way in lay within about 30 kJ/mol of that top, ωB97M-V at 25 °C settles it for all methods. Every method's barrier is along the path that is lowest by ωB97M-V, which needn't be its own lowest. Rates are Eyring's, with no tunnelling or recrossing. The continuum is that of pure water at 25 °C at every temperature, which is a rough stand-in for a hot or concentrated bath, and its own entropy is counted in the energy. Bringing molecules together costs a gas's entropy here, so a barrier from the separate reactants probably grows too fast with temperature, by roughly 15 kJ/mol in 100 K, and these rates give no reliable activation energy."}, "known_errors": "These calculations missed their check against measurements, in every method. On 31 measured rates of molecules in water, ωB97M-V's barriers are 13 kJ/mol (17%) off on average, which is over a hundredfold in rate. It orders 49 of 53 clearly different pairs of molecules' rates rightly, but its differences are about as far off as the measured ones are large. Against 19 etch rates of Si, Ge and their compounds, each taken as one site's barrier, it's 27 kJ/mol (30%) off, and orders only 16 of 21 clear pairs rightly, so it doesn't predict selectivities. Its 22 activation energies are 30 kJ/mol (51%) too low on average. No molecule tested an oxidation, fluoride's attack on Si, or any bond of Si or Ge but Si–O, and nothing tested HfO₂, ZrO₂, a low-k film or any III–V compound but AlN. For metals, ωB97M-V's barriers are 15 kJ/mol (29%) too low on average for eight exchanges on dissolved Al and Ga. Against nine etch rates of metals' oxides they are 44 (54%) too low, and order only 8 of 14 clear pairs rightly. In our own tests, three new searches in place of the one, with an earlier and less thorough way of following them up, moved 102 barriers by 4 kJ/mol (6%) on average, 13 of them by over 10, and by at most 26. Converging and vibrating the structures again in a triple-zeta basis on every atom moved 21 smaller cases' barriers by 1.2 kJ/mol (1.4%) on average, and by at most 4. The forces leave out the grid's response. Adding it, on a finer grid, moved 34 structures' free energies by 0.3 kJ/mol on average (0.4% of a typical barrier), and by at most 3.", "separate_reactants": {"about": "The zero of every level is the cluster alone at 1 mol/L, and the etchant together with its waters at 1 mol/L, each in the continuum. Its metal has taken up no more water there, so the other levels include any that it then binds.", "cluster": {"centre": "Ga2", "centre's_charge": 1.0, "centre's_neighbours": [{"atoms": "Ga2–Sb5", "group": "SbH₂, which leaves", "length_ang": 2.626, "bond_order": 0.97, "charge": 0.12}, {"atoms": "Ga2–O1", "group": "OH", "length_ang": 1.858, "bond_order": 0.68, "charge": -0.94, "hydrogen_bonds_accepted": 0, "angle_from_the_leaving_atom": 124}, {"atoms": "Ga2–O3", "group": "OH₂", "length_ang": 2.106, "bond_order": 0.33, "charge": -0.68, "hydrogen_bonds_accepted": 0, "angle_from_the_leaving_atom": 106}, {"atoms": "Ga2–O4", "group": "OH", "length_ang": 1.86, "bond_order": 0.68, "charge": -0.95, "hydrogen_bonds_accepted": 0, "angle_from_the_leaving_atom": 123}], "highest_filled_eV": -8.536, "lowest_empty_eV": 0.557}, "etchant_with_its_waters": {"molecules": "HF + 3 H₂O", "highest_filled_eV": -11.694}}, "mechanism": "binding first: the metal takes a new group, beside its waters or in place of one, and the bond breaks afterwards", "lowest_path_found": [{"point": "the reactants' complex", "molecules": "GaSbH₇O₃⁺ + F⁻ + 3 H₂O", "free_energy_at_25_C_kJ_per_mol": {"ωB97M-V": -3.9, "PBE0-D3(BJ)": -10.7, "r²SCAN-D4": -15.1, "LC-ωPBE-D3(BJ)": -3.9, "ωB97M-V in C-PCM": -4.6}, "energy_without_thermal_terms_by_ωB97M-V_kJ_per_mol": -72.8, "centre": "Ga2", "centre's_charge": 0.99, "centre's_neighbours": [{"atoms": "Ga2–Sb5", "group": "SbH₂, which leaves", "length_ang": 2.614, "bond_order": 1.02, "charge": 0.19}, {"atoms": "Ga2–O1", "group": "OH", "length_ang": 1.858, "bond_order": 0.67, "charge": -0.88, "hydrogen_bonds_accepted": 1, "angle_from_the_leaving_atom": 127}, {"atoms": "Ga2–O3", "group": "OH₂", "length_ang": 1.979, "bond_order": 0.45, "charge": -0.72, "hydrogen_bonds_accepted": 0, "angle_from_the_leaving_atom": 117}, {"atoms": "Ga2–O4", "group": "OH₂", "length_ang": 1.981, "bond_order": 0.45, "charge": -0.72, "hydrogen_bonds_accepted": 0, "angle_from_the_leaving_atom": 112}]}, {"point": "saddle 1", "what": "Between the two ends of its descents, Ga2–F6 forms, Ga2–O4 breaks, H16 moves from F6 to O7, H18 moves from O7 to O8 and H19 moves from O8 to O1.", "unstable_mode_per_cm": "86i", "that_mode_mostly_changes": ["Ga2–F6", "O7–H16", "F6–H16"], "free_energy_at_25_C_kJ_per_mol": {"ωB97M-V": 24.5, "PBE0-D3(BJ)": 24.9, "r²SCAN-D4": 17.3, "LC-ωPBE-D3(BJ)": 28.0, "ωB97M-V in C-PCM": 17.8}, "energy_without_thermal_terms_by_ωB97M-V_kJ_per_mol": -26.9, "centre": "Ga2", "centre's_charge": 0.96, "centre's_neighbours": [{"atoms": "Ga2–Sb5", "group": "SbH₂, which leaves", "length_ang": 2.63, "bond_order": 0.97, "charge": 0.12}, {"atoms": "Ga2–O1", "group": "OH", "length_ang": 1.881, "bond_order": 0.61, "charge": -0.89, "hydrogen_bonds_accepted": 1, "angle_from_the_leaving_atom": 126}, {"atoms": "Ga2–O3", "group": "OH", "length_ang": 1.87, "bond_order": 0.64, "charge": -0.89, "hydrogen_bonds_accepted": 1, "angle_from_the_leaving_atom": 128}, {"atoms": "Ga2–O4", "group": "OH₂", "length_ang": 2.245, "bond_order": 0.26, "charge": -0.7, "hydrogen_bonds_accepted": 0, "angle_from_the_leaving_atom": 94}, {"atoms": "Ga2–F6", "group": "FH", "length_ang": 2.269, "bond_order": 0.22, "charge": -0.53, "hydrogen_bonds_accepted": 0, "angle_from_the_leaving_atom": 89}], "other_changing_bonds": [{"atoms": "F6–H16", "length_ang": 1.085, "bond_order": 0.46}, {"atoms": "O7–H16", "length_ang": 1.279, "bond_order": 0.36}]}, {"point": "intermediate 1", "what": "an intermediate with the bond whole, and a new group other than water on the metal", "molecules": "GaSbH₅O₂F + 4 H₂O", "free_energy_at_25_C_kJ_per_mol": {"ωB97M-V": -29.3, "PBE0-D3(BJ)": -34.6, "r²SCAN-D4": -35.8, "LC-ωPBE-D3(BJ)": -29.2, "ωB97M-V in C-PCM": -40.6}, "energy_without_thermal_terms_by_ωB97M-V_kJ_per_mol": -92.2, "centre": "Ga2", "centre's_charge": 1.02, "centre's_neighbours": [{"atoms": "Ga2–Sb5", "group": "SbH₂, which leaves", "length_ang": 2.62, "bond_order": 1.0, "charge": 0.15}, {"atoms": "Ga2–O3", "group": "OH₂", "length_ang": 1.972, "bond_order": 0.45, "charge": -0.72, "hydrogen_bonds_accepted": 0, "angle_from_the_leaving_atom": 112}, {"atoms": "Ga2–O4", "group": "OH", "length_ang": 1.892, "bond_order": 0.58, "charge": -0.85, "hydrogen_bonds_accepted": 2, "angle_from_the_leaving_atom": 122}, {"atoms": "Ga2–F6", "group": "F", "length_ang": 1.849, "bond_order": 0.55, "charge": -0.65, "hydrogen_bonds_accepted": 0, "angle_from_the_leaving_atom": 118}]}, {"point": "saddle 2", "what": "Between the two ends of its descents, Ga2–Sb5 breaks.", "unstable_mode_per_cm": "58i", "that_mode_mostly_changes": ["Ga2–Sb5"], "free_energy_at_25_C_kJ_per_mol": {"ωB97M-V": 76.8, "PBE0-D3(BJ)": 72.2, "r²SCAN-D4": 68.5, "LC-ωPBE-D3(BJ)": 80.6, "ωB97M-V in C-PCM": 73.5}, "energy_without_thermal_terms_by_ωB97M-V_kJ_per_mol": 9.7, "centre": "Ga2", "centre's_charge": 1.41, "centre's_neighbours": [{"atoms": "Ga2–Sb5", "group": "SbH₂, which leaves", "length_ang": 3.692, "bond_order": 0.17, "charge": -0.45}, {"atoms": "Ga2–O1", "group": "OH₂", "length_ang": 1.93, "bond_order": 0.46, "charge": -0.7, "hydrogen_bonds_accepted": 0, "angle_from_the_leaving_atom": 76}, {"atoms": "Ga2–O3", "group": "OH", "length_ang": 1.813, "bond_order": 0.76, "charge": -0.91, "hydrogen_bonds_accepted": 0, "angle_from_the_leaving_atom": 84}, {"atoms": "Ga2–O4", "group": "OH₂", "length_ang": 1.924, "bond_order": 0.47, "charge": -0.71, "hydrogen_bonds_accepted": 0, "angle_from_the_leaving_atom": 68}, {"atoms": "Ga2–F6", "group": "F", "length_ang": 1.826, "bond_order": 0.55, "charge": -0.6, "hydrogen_bonds_accepted": 1, "angle_from_the_leaving_atom": 167}]}, {"point": "intermediate 2", "what": "an intermediate with the bond broken, and a new group other than water on the metal", "molecules": "GaH₉O₅F⁺ + SbH₂⁻ + H₂O", "free_energy_at_25_C_kJ_per_mol": {"ωB97M-V": 52.7, "PBE0-D3(BJ)": 65.9, "r²SCAN-D4": 47.1, "LC-ωPBE-D3(BJ)": 63.4, "ωB97M-V in C-PCM": 44.2}, "energy_without_thermal_terms_by_ωB97M-V_kJ_per_mol": -15.0, "centre": "Ga2", "centre's_charge": 1.35, "centre's_neighbours": [{"atoms": "Ga2–Sb5", "group": "SbH₂, which leaves", "length_ang": 4.465, "bond_order": 0, "charge": -0.49}, {"atoms": "Ga2–O1", "group": "OH", "length_ang": 1.879, "bond_order": 0.6, "charge": -0.91, "hydrogen_bonds_accepted": 1, "angle_from_the_leaving_atom": 61}, {"atoms": "Ga2–O3", "group": "OH₂", "length_ang": 2.06, "bond_order": 0.36, "charge": -0.69, "hydrogen_bonds_accepted": 0, "angle_from_the_leaving_atom": 49}, {"atoms": "Ga2–O4", "group": "OH₂", "length_ang": 2.084, "bond_order": 0.34, "charge": -0.68, "hydrogen_bonds_accepted": 0, "angle_from_the_leaving_atom": 57}, {"atoms": "Ga2–F6", "group": "F", "length_ang": 1.855, "bond_order": 0.52, "charge": -0.66, "hydrogen_bonds_accepted": 0, "angle_from_the_leaving_atom": 121}, {"atoms": "Ga2–O7", "group": "OH₂", "length_ang": 2.081, "bond_order": 0.33, "charge": -0.68, "hydrogen_bonds_accepted": 0, "angle_from_the_leaving_atom": 125}, {"atoms": "Ga2–O8", "group": "OH₂", "length_ang": 2.06, "bond_order": 0.36, "charge": -0.7, "hydrogen_bonds_accepted": 0, "angle_from_the_leaving_atom": 134}]}, {"point": "saddle 3", "what": "Between the two ends of its descents, H16 moves from O1 to Sb5.", "unstable_mode_per_cm": "1247i", "that_mode_mostly_changes": ["O1–H16", "Sb5–H16"], "free_energy_at_25_C_kJ_per_mol": {"ωB97M-V": 70.5, "PBE0-D3(BJ)": 70.6, "r²SCAN-D4": 53.0, "LC-ωPBE-D3(BJ)": 72.7, "ωB97M-V in C-PCM": 63.4}, "energy_without_thermal_terms_by_ωB97M-V_kJ_per_mol": 14.3, "centre": "Ga2", "centre's_charge": 1.4, "centre's_neighbours": [{"atoms": "Ga2–Sb5", "group": "SbH₂, which leaves", "length_ang": 4.358, "bond_order": 0, "charge": -0.22}, {"atoms": "Ga2–O1", "group": "OH₂", "length_ang": 1.908, "bond_order": 0.51, "charge": -0.77, "hydrogen_bonds_accepted": 0, "angle_from_the_leaving_atom": 44}, {"atoms": "Ga2–O3", "group": "OH", "length_ang": 1.847, "bond_order": 0.65, "charge": -0.89, "hydrogen_bonds_accepted": 1, "angle_from_the_leaving_atom": 85}, {"atoms": "Ga2–O4", "group": "OH₂", "length_ang": 2.041, "bond_order": 0.38, "charge": -0.7, "hydrogen_bonds_accepted": 0, "angle_from_the_leaving_atom": 122}, {"atoms": "Ga2–F6", "group": "F", "length_ang": 1.824, "bond_order": 0.57, "charge": -0.64, "hydrogen_bonds_accepted": 0, "angle_from_the_leaving_atom": 138}, {"atoms": "Ga2–O8", "group": "OH₂", "length_ang": 2.107, "bond_order": 0.33, "charge": -0.68, "hydrogen_bonds_accepted": 0, "angle_from_the_leaving_atom": 60}], "other_changing_bonds": [{"atoms": "O1–H16", "length_ang": 1.244, "bond_order": 0.38}, {"atoms": "Sb5–H16", "length_ang": 2.02, "bond_order": 0.54}]}, {"point": "the products' complex", "molecules": "GaH₄O₃F + SbH₃ + 3 H₂O", "free_energy_at_25_C_kJ_per_mol": {"ωB97M-V": -9.8, "PBE0-D3(BJ)": -2.0, "r²SCAN-D4": -11.7, "LC-ωPBE-D3(BJ)": -12.9, "ωB97M-V in C-PCM": -12.9}, "energy_without_thermal_terms_by_ωB97M-V_kJ_per_mol": -54.2, "centre": "Ga2", "centre's_charge": 1.43, "centre's_neighbours": [{"atoms": "Ga2–Sb5", "group": "SbH₃, which leaves", "length_ang": 4.272, "bond_order": 0, "charge": 0.34}, {"atoms": "Ga2–O1", "group": "OH₂", "length_ang": 1.939, "bond_order": 0.46, "charge": -0.72, "hydrogen_bonds_accepted": 0}, {"atoms": "Ga2–O3", "group": "OH", "length_ang": 1.835, "bond_order": 0.67, "charge": -0.88, "hydrogen_bonds_accepted": 1}, {"atoms": "Ga2–O4", "group": "OH", "length_ang": 1.822, "bond_order": 0.73, "charge": -0.93, "hydrogen_bonds_accepted": 0}, {"atoms": "Ga2–F6", "group": "F", "length_ang": 1.839, "bond_order": 0.54, "charge": -0.62, "hydrogen_bonds_accepted": 1}]}], "barrier": {"at_25_C_kJ_per_mol": {"ωB97M-V": 106.1, "PBE0-D3(BJ)": 106.8, "r²SCAN-D4": 104.3, "LC-ωPBE-D3(BJ)": 109.8, "ωB97M-V in C-PCM": 114.1}, "range_over_the_methods_kJ_per_mol": 9.8, "that_range_as_percent_of_ωB97M-V's_barrier": 9, "by_ωB97M-V_it_runs": "from intermediate 1 to saddle 2", "its_parts_by_ωB97M-V_kJ_per_mol": {"energy_in_a_vacuum": 140.2, "the_continuum": -38.3, "zero_point_energy": -2.1, "thermal_enthalpy": -4.2, "minus_T_times_entropy": 10.5}, "the_same_rise_by_the_structures'_B3LYP-D4_kJ_per_mol": 130.0}, "rates": [{"celsius": 25, "barrier_by_ωB97M-V_kJ_per_mol": 106.1, "log10_of_the_rate_per_second_with_1_mol_per_L_of_etchant": {"ωB97M-V": -5.8, "PBE0-D3(BJ)": -5.9, "r²SCAN-D4": -5.5, "LC-ωPBE-D3(BJ)": -6.4, "ωB97M-V in C-PCM": -7.2}}, {"celsius": 80, "barrier_by_ωB97M-V_kJ_per_mol": 107.6, "log10_of_the_rate_per_second_with_1_mol_per_L_of_etchant": {"ωB97M-V": -3.0, "PBE0-D3(BJ)": -3.1, "r²SCAN-D4": -2.8, "LC-ωPBE-D3(BJ)": -3.6, "ωB97M-V in C-PCM": -4.2}}], "another_path": {"mechanism": "binding first: the metal takes a new group, beside its waters or in place of one, and the bond breaks afterwards", "points": ["the reactants' complex", "saddle 1", "intermediate 1", {"point": "saddle 4", "what": "Between the two ends of its descents, H17 moves from O7 to Sb5, H18 moves from O1 to O7 and H21 moves from O3 to O1.", "unstable_mode_per_cm": "904i", "that_mode_mostly_changes": ["O7–H17", "Sb5–H17"], "free_energy_at_25_C_kJ_per_mol": {"ωB97M-V": 79.9, "PBE0-D3(BJ)": 67.1, "r²SCAN-D4": 64.1, "LC-ωPBE-D3(BJ)": 64.2, "ωB97M-V in C-PCM": 82.5}, "energy_without_thermal_terms_by_ωB97M-V_kJ_per_mol": 30.7, "centre": "Ga2", "centre's_charge": 1.13, "centre's_neighbours": [{"atoms": "Ga2–Sb5", "group": "SbH₃, which leaves", "length_ang": 2.628, "bond_order": 0.82, "charge": 0.42}, {"atoms": "Ga2–O3", "group": "OH", "length_ang": 1.867, "bond_order": 0.63, "charge": -0.9, "hydrogen_bonds_accepted": 1, "angle_from_the_leaving_atom": 111}, {"atoms": "Ga2–O4", "group": "OH", "length_ang": 1.861, "bond_order": 0.64, "charge": -0.89, "hydrogen_bonds_accepted": 1, "angle_from_the_leaving_atom": 116}, {"atoms": "Ga2–F6", "group": "F", "length_ang": 1.848, "bond_order": 0.55, "charge": -0.65, "hydrogen_bonds_accepted": 0, "angle_from_the_leaving_atom": 110}], "other_changing_bonds": [{"atoms": "Sb5–H17", "length_ang": 1.837, "bond_order": 0.7}, {"atoms": "O7–H17", "length_ang": 1.417, "bond_order": 0.25}]}, {"point": "intermediate 3", "what": "an intermediate with the bond whole, and a new group other than water on the metal", "molecules": "GaSbH₅O₂F + 4 H₂O", "free_energy_at_25_C_kJ_per_mol": {"ωB97M-V": 33.8, "PBE0-D3(BJ)": 35.0, "r²SCAN-D4": 33.2, "LC-ωPBE-D3(BJ)": 19.6, "ωB97M-V in C-PCM": 51.1}, "energy_without_thermal_terms_by_ωB97M-V_kJ_per_mol": -19.4, "centre": "Ga2", "centre's_charge": 1.19, "centre's_neighbours": [{"atoms": "Ga2–Sb5", "group": "SbH₃, which leaves", "length_ang": 2.676, "bond_order": 0.71, "charge": 0.67}, {"atoms": "Ga2–O1", "group": "OH", "length_ang": 1.835, "bond_order": 0.69, "charge": -0.91, "hydrogen_bonds_accepted": 1, "angle_from_the_leaving_atom": 111}, {"atoms": "Ga2–O3", "group": "OH", "length_ang": 1.85, "bond_order": 0.65, "charge": -0.89, "hydrogen_bonds_accepted": 1, "angle_from_the_leaving_atom": 109}, {"atoms": "Ga2–F6", "group": "F", "length_ang": 1.833, "bond_order": 0.57, "charge": -0.64, "hydrogen_bonds_accepted": 0, "angle_from_the_leaving_atom": 106}], "imaginary_modes_counted_as_real_per_cm": ["19i", "14i"]}, {"point": "saddle 5", "what": "Between the two ends of its descents, Ga2–Sb5 breaks.", "unstable_mode_per_cm": "69i", "that_mode_mostly_changes": ["Ga2–Sb5"], "free_energy_at_25_C_kJ_per_mol": {"ωB97M-V": 36.5, "PBE0-D3(BJ)": 44.5, "r²SCAN-D4": 33.2, "LC-ωPBE-D3(BJ)": 32.4, "ωB97M-V in C-PCM": 35.3}, "energy_without_thermal_terms_by_ωB97M-V_kJ_per_mol": -20.7, "centre": "Ga2", "centre's_charge": 1.25, "centre's_neighbours": [{"atoms": "Ga2–Sb5", "group": "SbH₃, which leaves", "length_ang": 2.967, "bond_order": 0.44, "charge": 0.53}, {"atoms": "Ga2–O3", "group": "OH", "length_ang": 1.861, "bond_order": 0.62, "charge": -0.89, "hydrogen_bonds_accepted": 1, "angle_from_the_leaving_atom": 100}, {"atoms": "Ga2–O4", "group": "OH", "length_ang": 1.87, "bond_order": 0.64, "charge": -0.9, "hydrogen_bonds_accepted": 1, "angle_from_the_leaving_atom": 142}, {"atoms": "Ga2–F6", "group": "F", "length_ang": 1.869, "bond_order": 0.51, "charge": -0.66, "hydrogen_bonds_accepted": 0, "angle_from_the_leaving_atom": 77}, {"atoms": "Ga2–O8", "group": "OH₂", "length_ang": 2.004, "bond_order": 0.41, "charge": -0.72, "hydrogen_bonds_accepted": 0, "angle_from_the_leaving_atom": 81}]}, "the products' complex"], "barrier_at_25_C_kJ_per_mol": {"ωB97M-V": 109.2, "PBE0-D3(BJ)": 101.6, "r²SCAN-D4": 99.9, "LC-ωPBE-D3(BJ)": 93.4, "ωB97M-V in C-PCM": 123.1}}, "net_reaction": {"about": "That bond's reaction with the neutral reagent, between separate molecules in the continuum with no explicit water, each at 1 mol/L but for water, which is pure. Against eight measured equilibria, ωB97M-V's net reactions are 28 kJ/mol (109%) too favourable for the four in which HF replaces a borate's OH, and 6 (47%) off on average for the rest. Against the NBS tables (Wagman et al., J. Phys. Chem. Ref. Data 11, Suppl. 2, 1982), ωB97M-V in SMD hydrates a lone HF 14 kJ/mol (43%) too weakly, and a water 4 kJ/mol (16%) too strongly, which by itself makes the side with HF too high.", "smiles": "F + [OH][Ga]([OH])(<-[OH2])[SbH2] >> [OH][Ga]([OH])(<-[OH2])[F] + [SbH3]", "free_energy_at_25_C_kJ_per_mol": {"ωB97M-V": -41.0, "PBE0-D3(BJ)": -29.3, "r²SCAN-D4": -42.1, "LC-ωPBE-D3(BJ)": -42.5, "CCSD(T)": -35.7, "ωB97M-V in C-PCM": -39.2}, "energy_without_thermal_terms_by_ωB97M-V_kJ_per_mol": -28.6}, "other_saddles_or_held_points": {"about": "These are the structures' own B3LYP-D4 energies, with no thermal terms, above the reactants' complex. None is on the paths above.", "list": [{"between": ["the products' complex", "an intermediate with the bond whole, and no new group other than water on the metal"], "is_a_saddle": true, "energy_kJ_per_mol": 97.4, "changing_bonds_ang": ["Ga–F 2.57"]}, {"between": ["intermediate 3", "an intermediate with the bond whole, and no new group other than water on the metal"], "is_a_saddle": true, "energy_kJ_per_mol": 113.3, "changing_bonds_ang": ["Ga–F 3.07"]}, {"between": ["the reactants' complex", "an intermediate with the bond whole, and no new group other than water on the metal"], "is_a_saddle": true, "energy_kJ_per_mol": 113.5, "changing_bonds_ang": ["Sb–H 1.81", "O–H 1.48"]}]}, "starts_in_the_search": 8509, "series": ["Ga(OH)₂(H₂O) bound to an element of group V, in which what changes is the group that leaves", "M(OH)₂(H₂O)–SbH₂, in which what changes is the element M", "Ga(OH)₂(H₂O)–SbH₂ with each etchant"], "structures_ang": {"the separate cluster": ["O 2.271 0.459 0.178", "Ga 0.428 0.553 -0.038", "O 0.137 -1.399 -0.771", "O 0.292 1.519 -1.622", "Sb -1.274 0.820 1.944", "H 2.508 0.065 1.030", "H 0.437 -1.525 -1.690", "H -0.796 -1.676 -0.758", "H -0.625 1.777 -1.798", "H -0.851 -0.734 2.546", "H -2.528 0.141 0.980"], "the reactants' complex": ["O -0.025 2.326 -0.716", "Ga -0.799 1.115 0.462", "O -1.208 -0.300 -0.861", "O 0.788 0.241 1.264", "Sb -2.650 1.631 2.234", "F 0.132 -2.312 -0.748", "O 2.277 -0.709 -0.660", "O 0.030 -2.220 1.880", "O 1.849 1.377 -2.384", "H 0.152 3.185 -0.305", "H -2.145 -0.552 -0.869", "H 0.528 -0.639 1.673", "H 1.457 -0.030 0.547", "H -3.003 -0.048 2.348", "H -3.805 1.823 0.974", "H -0.638 -1.196 -0.820", "H 1.577 -1.387 -0.825", "H 2.165 -0.035 -1.376", "H 0.692 -2.792 2.296", "H 0.080 -2.414 0.907", "H 1.404 1.163 -3.217", "H 1.142 1.775 -1.804"], "saddle 1": ["O -1.464 -0.167 0.555", "Ga -0.230 -1.114 -0.503", "O 0.502 0.134 -1.687", "O -1.783 -1.575 -2.057", "Sb 0.454 -3.635 -0.196", "F 1.452 -0.518 0.899", "O 1.586 1.768 1.481", "O -0.911 2.351 1.122", "O 2.266 2.163 -1.363", "H -1.694 -0.668 1.352", "H 0.199 -0.017 -2.594", "H -2.289 -2.367 -1.810", "H -2.444 -0.872 -2.171", "H 0.180 -3.548 1.500", "H -1.163 -4.159 -0.465", "H 1.531 0.524 1.191", "H 1.890 1.905 2.392", "H 0.624 2.096 1.428", "H -1.185 1.402 0.927", "H -1.417 2.613 1.906", "H 1.629 1.417 -1.508", "H 2.266 2.268 -0.397"], "intermediate 1": ["O 0.617 -2.479 1.413", "Ga -1.301 0.790 0.555", "O 0.582 1.345 0.731", "O -1.051 -0.982 -0.059", "Sb -2.716 2.524 -0.807", "F -1.652 0.596 2.360", "O 1.990 -0.295 2.218", "O 0.454 -0.911 -2.311", "O 1.664 1.421 -1.659", "H 0.115 -2.927 2.110", "H 1.055 1.412 -0.159", "H -0.152 -0.823 -3.063", "H -1.896 -1.407 -0.274", "H -1.952 1.993 -2.255", "H -3.971 1.365 -1.009", "H -0.060 -1.976 0.881", "H 1.522 -1.151 2.023", "H 1.842 -0.130 3.162", "H 2.626 1.301 -1.672", "H -0.135 -0.972 -1.511", "H 1.138 0.739 1.320", "H 1.284 0.566 -1.996"], "saddle 2": ["O -0.032 -0.848 1.320", "Ga 1.441 -0.351 0.176", "O 2.995 -1.236 0.477", "O 0.829 -0.189 -1.641", "Sb 0.312 -3.597 -1.171", "F 1.671 1.394 0.663", "O -0.583 2.822 0.303", "O -1.109 1.451 -1.993", "O -1.964 0.801 1.468", "H -0.379 -1.726 1.050", "H 2.877 -2.166 0.216", "H 0.324 2.485 0.478", "H 0.547 -1.129 -1.850", "H 1.778 -3.948 -0.321", "H -0.540 -3.474 0.337", "H -2.219 0.973 2.388", "H -0.570 3.776 0.472", "H -1.024 2.049 -1.211", "H -0.831 -0.189 1.391", "H -1.970 1.014 -1.892", "H 0.024 0.441 -1.794", "H -1.575 1.647 1.133"], "intermediate 2": ["O -0.656 -0.405 1.010", "Ga 0.768 0.453 0.134", "O 1.722 -1.333 -0.248", "O -0.186 0.354 -1.716", "Sb -0.782 -3.374 -1.565", "F 2.179 1.346 -0.675", "O 1.784 0.640 1.941", "O -0.083 2.294 0.491", "O -2.541 1.452 0.996", "H -0.872 -1.241 0.560", "H 1.070 -2.003 -0.647", "H -0.500 -0.563 -1.901", "H 0.402 0.585 -2.456", "H -1.853 -2.928 -0.278", "H -1.403 -2.064 -2.522", "H -2.873 1.627 1.890", "H 2.440 -1.241 -0.898", "H 2.743 0.768 1.851", "H -1.983 0.624 1.071", "H 0.024 2.931 -0.234", "H -1.065 2.200 0.663", "H 1.667 -0.123 2.533"], "saddle 3": ["O 0.973 1.190 -0.080", "Ga -0.688 0.933 0.824", "O -1.668 -0.602 0.515", "O 0.211 0.071 2.441", "Sb 0.815 0.325 -3.221", "F -1.263 2.312 1.871", "O 0.044 -2.488 -0.374", "O -1.616 1.921 -0.789", "O 1.767 -1.842 1.604", "H 1.706 0.689 0.319", "H -0.649 -1.837 -0.081", "H -2.355 -0.456 -0.154", "H 0.718 0.698 2.983", "H -0.888 0.650 -3.262", "H 1.140 1.902 -3.848", "H 0.960 0.872 -1.283", "H -0.372 -3.360 -0.296", "H -1.467 2.882 -0.801", "H -1.285 1.592 -1.654", "H 1.878 -2.580 2.223", "H 0.847 -0.678 2.191", "H 1.191 -2.192 0.872"], "the products' complex": ["O -0.169 -0.619 -1.314", "Ga -1.824 0.040 -0.549", "O -1.733 0.185 1.278", "O -3.212 -1.046 -1.016", "Sb 1.624 1.813 1.246", "F -1.853 1.688 -1.365", "O 1.250 -2.056 0.286", "O 0.757 1.659 -2.322", "O -0.523 -2.012 2.315", "H 0.426 -1.179 -0.699", "H -1.071 0.855 1.522", "H -3.241 -1.203 -1.972", "H 0.658 -2.115 1.086", "H 2.701 1.907 2.584", "H 2.208 3.298 0.612", "H 0.853 1.683 -3.286", "H 1.332 -2.965 -0.043", "H 2.757 0.909 0.330", "H -0.144 1.998 -2.146", "H 0.364 0.127 -1.713", "H -1.010 -1.206 1.994", "H -0.151 -1.760 3.173"], "saddle 4": ["O 0.213 -0.963 -1.863", "Ga 0.529 1.798 0.759", "O 0.301 1.668 -1.089", "O -1.203 1.904 1.432", "Sb 1.994 -0.189 1.659", "F 1.359 3.416 1.090", "O 2.074 -2.390 -0.701", "O -3.111 0.714 -0.017", "O -2.085 -1.743 -0.569", "H 2.909 -2.294 -1.190", "H 1.037 2.083 -1.563", "H -2.405 1.171 0.521", "H -1.250 1.644 2.364", "H 1.370 -0.717 3.137", "H 3.479 0.420 2.185", "H -0.626 -1.277 -1.446", "H 2.175 -1.542 0.429", "H 1.382 -1.851 -1.214", "H -2.726 -2.222 -1.114", "H -3.189 1.241 -0.827", "H 0.278 -0.008 -1.599", "H -2.507 -0.863 -0.385"], "intermediate 3": ["O 1.885 -0.616 0.053", "Ga 1.074 -0.081 1.609", "O 0.323 -1.564 2.422", "O -0.646 0.630 -2.494", "Sb -0.840 1.728 1.135", "F 2.251 0.728 2.758", "O -1.852 -2.169 0.903", "O -0.203 -1.785 -1.325", "O 1.841 1.534 -1.744", "H 1.988 0.145 -0.564", "H 0.086 -1.383 3.345", "H -0.568 -0.286 -2.118", "H -0.780 0.505 -3.445", "H -1.412 2.576 2.471", "H -0.486 2.974 0.064", "H 0.598 -1.454 -0.847", "H -1.108 -1.957 1.526", "H -2.263 1.107 0.490", "H -0.853 -1.949 -0.603", "H -2.445 -1.404 0.960", "H 2.453 1.457 -2.491", "H 0.959 1.266 -2.104"], "saddle 5": ["O 0.739 0.472 -2.468", "Ga -0.255 -0.317 1.271", "O 0.692 1.284 1.230", "O 0.518 -1.747 2.196", "Sb -2.524 0.380 -0.510", "F -1.656 -0.012 2.471", "O 2.488 -2.560 0.605", "O 0.432 -1.141 -0.421", "O 0.300 2.705 -1.008", "H 2.451 -3.510 0.416", "H 1.881 -2.419 1.378", "H 0.581 -0.535 -1.216", "H 0.301 -1.736 3.139", "H -4.025 -0.391 -0.290", "H -3.118 1.964 -0.328", "H 0.587 1.350 -2.027", "H -2.555 0.366 -2.211", "H 0.480 1.826 2.004", "H 0.405 2.223 -0.140", "H 1.262 -1.664 -0.255", "H 1.651 0.502 -2.794", "H -0.634 2.961 -1.044"]}, "run_times": ["search by a learned potential (OrbMol-v2) plus a model of solvation, 6 runs (11 to 22 atoms): 111 to 1,783 s each on 16 vCPUs (AMD EPYC, Intel Xeon).", "convergence of saddles, with the descents to their ends, by B3LYP-D4 in C-PCM water, in PySCF, 11 runs (22 atoms): 392 to 896 s each on 8 vCPUs (AMD EPYC, Intel Xeon).", "relaxation of the lowest candidates by B3LYP-D4 in C-PCM water, in PySCF, 7 runs (22 atoms): 145 to 584 s each on 8 vCPUs (AMD EPYC, Intel Xeon).", "vibrations by B3LYP-D4 in C-PCM water, in PySCF, 13 runs (22 atoms): 466 to 814 s each on 16 vCPUs (AMD EPYC, Intel Xeon).", "def2-TZVPD single points in PySCF, in four functionals in SMD water, and in ωB97M-V also in C-PCM and a vacuum, 23 runs (2 to 22 atoms): 11 to 916 s each on 4 vCPUs (AMD EPYC, Intel Xeon).", "relaxation of the lowest candidates by B3LYP-D4 in C-PCM water, in PySCF, 9 runs (2 to 11 atoms): 12 to 191 s each on 4 vCPUs (AMD EPYC, Intel Xeon).", "vibrations by B3LYP-D4 in C-PCM water, in PySCF, 6 runs (2 to 11 atoms): 7 to 297 s each on 4 vCPUs (AMD EPYC, Intel Xeon).", "search by a learned potential (OrbMol-v2) plus a model of solvation, 3 runs (2 to 9 atoms): 11 to 130 s each on 4 vCPUs (AMD EPYC)."]}